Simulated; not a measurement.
{"formula": "K2TaBr6", "space_group": "P2_1/c", "property": "magnetic ground state among collinear orders", "method": {"name": "r²SCAN+rVV10", "program": "dft", "known_error": "On insulators without a U in our tests, it told rightly whether a magnet has a net moment or is an antiferromagnet in 124 of 135, missed measured ordered moments by 0.4 μB on average, and gave an order to 9 of 22 that really have none. Its competing phases and elements may have used any of our builds. Put on one zero, their energies agreed within 0.13 meV per atom in nine of ten, but about one magnetic run in fifty ended in another state."}, "notes": ["The moments are spins alone, and a site's is that within a sphere whose radius is about 0.4 of its atom's shortest bond. That holds only a third to three quarters of a 4d or 5d ion's spin.", "The values with spin–orbit coupling rest on a further run, with no atom moved and the spins started along c. All the others leave it out.", "Without a U, the gap in r²SCAN+rVV10 of a compound with moments on an open d shell can be several times too narrow.", "The magnetic orders were compared without spin–orbit coupling, which is strong on Ta, and can change which is lowest."], "caution": "Some of these results are doubtful; see the notes after them.", "structure": {"cell": {"a": 7.334, "b": 7.514, "c": 12.554, "beta": 125.78}, "sites": [["K", "4e", 0.2659, 0.0649, 0.749], ["Ta", "2a", 0, 0, 0], ["Br", "4e", 0.1791, -0.0002, 0.2461], ["Br", "4e", 0.2301, 0.7184, 0.0323], ["Br", "4e", 0.3194, 0.1967, 0.0357]], "relaxed_in": "r²SCAN+rVV10", "starting_structure": "a calculated one from the Open Quantum Materials Database"}, "values": {"magnetic_order": "ferromagnetic", "kind_of_order_is_decided_in_this_method": true, "net_moment_μB_per_formula_unit": 1.0, "magnetisation_T": 0.042, "site_moments_μB": {"Ta": 0.61}, "with_spin_orbit": {"sizes_of_spin_moments_μB": {"Ta": 0.59}, "net_spin_moment_μB_per_formula_unit": 0.97}, "without_it_on_the_same_k_points": {"sizes_of_spin_moments_μB": {"Ta": 0.61}, "net_spin_moment_μB_per_formula_unit": 1.0}, "list_of_orders": [{"order": "parallel spins", "energy_meV_per_magnetic_atom": 0}, {"order": "spins opposed in half of the Ta–Ta pairs at 7.31 Å and all at 7.33 Å", "energy_meV_per_magnetic_atom": 2.8}, {"order": "spins opposed in half of the Ta–Ta pairs at 7.31 Å and half at 7.33 Å", "energy_meV_per_magnetic_atom": 3.1}, {"order": "spins opposed in half of the Ta–Ta pairs at 7.31 Å and none at 7.33 Å", "energy_meV_per_magnetic_atom": 3.5}, {"order": "spins opposed in all of the Ta–Ta pairs at 7.31 Å and none at 7.33 Å", "energy_meV_per_magnetic_atom": 5.4}]}, "ground_state": {"method": "r²SCAN+rVV10", "program": "dft", "energy_above_hull_meV_per_atom": 2}, "notes_on_the_results": {"notes": ["By their coarse meshes of k-points, the list's energies can be several meV off.", "This is the lowest state found from eight collinear starts. The list's distances and energies, per Ta, are from rougher runs with fewer k-points, on the structure relaxed from parallel spins. With the full k-points, and relaxed only where that promised a gain, the best other state lies 2.8 meV per Ta higher. The list leaves out the state without moments, which lies at +330."]}}